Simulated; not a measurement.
{"formula": "SrCa2CoF8", "space_group": "P2/m", "property": "infrared spectrum", "method": {"name": "r²SCAN+U (U = 2.3 eV on Co), from the harmonic vibrations at Γ and the Born charges, with those charges from Berry phases, and with the electronic permittivity in HSE06", "program": "dft", "known_error": "In our tests of r²SCAN on 200 measured infrared and Raman lines of 41 crystals, half of the frequencies were within 1.6% and nine in ten within 7%, soft ones worst, but no intensity was compared with a measurement; none of those tests was on a magnet."}, "notes": ["In our tests HSE06's electronic permittivity was 5% below the measured one in MnO, and 7 to 25% below PBEsol+U's in four oxides.", "By symmetry, the optical modes are 8Ag + 7Bg, seen in Raman spectra alone; and 7Au + 11Bu, seen in infrared spectra alone.", "Only a few kinds of bond are examined in naming a mode's motion, so it may also stretch others.", "The lines are at their harmonic, transverse frequencies. Stability away from Γ wasn't calculated. Intensities are areas, averaged over directions and for a mole of the formula as it's written. A relative one has the largest as 100, and is null where symmetry forbids the line. Brackets give the direction of the field that is absorbed. Only the main shares of the kinetic energy are given.", "The remaining notes are on the crystal's structure and ground state.", "In our tests on five chlorides and bromides, the gap in r²SCAN with a U was up to 1.5 eV too narrow. We have tested no fluoride, whose gap may be several eV too narrow.", "r²SCAN+U can choose the wrong magnetic order, or give one to a crystal that really has none."], "values": {"infrared_active_lines": 18, "strongest_line_cm-1": 255, "its_intensity_km_per_mol": 860, "total_intensity_km_per_mol": 3015, "highest_polar_longitudinal_frequency_cm-1": 464, "lines": [{"frequency_cm-1": 40, "symmetry": "Bu (⊥ b)", "relative_intensity": 13, "raman_active": false, "kinetic_energy": "Co 60%, F 36%", "motion": "stretches Co–F"}, {"frequency_cm-1": 109, "symmetry": "Bg", "relative_intensity": null, "raman_active": true, "kinetic_energy": "F 90%"}, {"frequency_cm-1": 111, "symmetry": "Bu (⊥ b)", "relative_intensity": 0, "raman_active": false, "kinetic_energy": "F 56%, Sr 25%, Co 18%"}, {"frequency_cm-1": 124, "symmetry": "Ag", "relative_intensity": null, "raman_active": true, "kinetic_energy": "F 100%", "motion": "stretches Co–F"}, {"frequency_cm-1": 130, "symmetry": "Bu (⊥ b)", "relative_intensity": 3, "raman_active": false, "kinetic_energy": "Sr 41%, F 33%, Co 20%"}, {"frequency_cm-1": 145, "symmetry": "Bg", "relative_intensity": null, "raman_active": true, "kinetic_energy": "Ca 86%"}, {"frequency_cm-1": 147, "symmetry": "Bu (⊥ b)", "relative_intensity": 5, "raman_active": false, "kinetic_energy": "F 53%, Sr 27%"}, {"frequency_cm-1": 163, "symmetry": "Au (∥ b)", "relative_intensity": 3, "raman_active": false, "kinetic_energy": "Sr 49%, Ca 32%"}, {"frequency_cm-1": 190, "symmetry": "Bg", "relative_intensity": null, "raman_active": true, "kinetic_energy": "F 88%"}, {"frequency_cm-1": 199, "symmetry": "Bu (⊥ b)", "relative_intensity": 32, "raman_active": false, "kinetic_energy": "F 41%, Ca 35%, Co 24%"}, {"frequency_cm-1": 200, "symmetry": "Au (∥ b)", "relative_intensity": 0, "raman_active": false, "kinetic_energy": "Co 64%, Sr 19%"}, {"frequency_cm-1": 226, "symmetry": "Bg", "relative_intensity": null, "raman_active": true, "kinetic_energy": "Ca 68%, F 32%", "motion": "stretches Ca–F"}, {"frequency_cm-1": 227, "symmetry": "Bu (⊥ b)", "relative_intensity": 62, "raman_active": false, "kinetic_energy": "F 54%, Ca 24%, Co 19%", "motion": "stretches Ca–F and Co–F"}, {"frequency_cm-1": 235, "symmetry": "Bu (⊥ b)", "relative_intensity": 43, "raman_active": false, "kinetic_energy": "F 72%, Sr 25%"}, {"frequency_cm-1": 251, "symmetry": "Ag", "relative_intensity": null, "raman_active": true, "kinetic_energy": "Ca 62%, F 38%"}, {"frequency_cm-1": 255, "symmetry": "Au (∥ b)", "relative_intensity": 100, "raman_active": false, "kinetic_energy": "F 59%, Ca 35%", "motion": "stretches Ca–F"}, {"frequency_cm-1": 263, "symmetry": "Bg", "relative_intensity": null, "raman_active": true, "kinetic_energy": "F 95%", "motion": "stretches Ca–F"}, {"frequency_cm-1": 268, "symmetry": "Au (∥ b)", "relative_intensity": 6, "raman_active": false, "kinetic_energy": "F 96%", "motion": "stretches Ca–F"}, {"frequency_cm-1": 276, "symmetry": "Bu (⊥ b)", "relative_intensity": 26, "raman_active": false, "kinetic_energy": "F 89%"}, {"frequency_cm-1": 279, "symmetry": "Ag", "relative_intensity": null, "raman_active": true, "kinetic_energy": "F 98%"}, {"frequency_cm-1": 287, "symmetry": "Bg", "relative_intensity": null, "raman_active": true, "kinetic_energy": "F 84%, Ca 16%", "motion": "stretches Ca–F"}, {"frequency_cm-1": 296, "symmetry": "Bu (⊥ b)", "relative_intensity": 23, "raman_active": false, "kinetic_energy": "Ca 71%", "motion": "stretches Ca–F"}, {"frequency_cm-1": 309, "symmetry": "Bu (⊥ b)", "relative_intensity": 24, "raman_active": false, "kinetic_energy": "F 80%, Sr 17%"}, {"frequency_cm-1": 311, "symmetry": "Ag", "relative_intensity": null, "raman_active": true, "kinetic_energy": "F 98%"}, {"frequency_cm-1": 323, "symmetry": "Au (∥ b)", "relative_intensity": 2, "raman_active": false, "kinetic_energy": "F 93%"}, {"frequency_cm-1": 336, "symmetry": "Ag", "relative_intensity": null, "raman_active": true, "kinetic_energy": "F 98%"}, {"frequency_cm-1": 342, "symmetry": "Bg", "relative_intensity": null, "raman_active": true, "kinetic_energy": "F 96%", "motion": "stretches Ca–F"}, {"frequency_cm-1": 348, "symmetry": "Au (∥ b)", "relative_intensity": 2, "raman_active": false, "kinetic_energy": "F 98%", "motion": "stretches Ca–F and Co–F"}, {"frequency_cm-1": 350, "symmetry": "Bu (⊥ b)", "relative_intensity": 2, "raman_active": false, "kinetic_energy": "F 97%", "motion": "stretches Ca–F"}, {"frequency_cm-1": 358, "symmetry": "Ag", "relative_intensity": null, "raman_active": true, "kinetic_energy": "F 95%"}, {"frequency_cm-1": 386, "symmetry": "Au (∥ b)", "relative_intensity": 4, "raman_active": false, "kinetic_energy": "F 88%", "motion": "stretches Ca–F"}, {"frequency_cm-1": 405, "symmetry": "Ag", "relative_intensity": null, "raman_active": true, "kinetic_energy": "F 94%"}, {"frequency_cm-1": 414, "symmetry": "Ag", "relative_intensity": null, "raman_active": true, "kinetic_energy": "F 80%, Ca 20%", "motion": "stretches Ca–F and Co–F"}]}, "structure": {"cell": {"a": 3.9, "b": 7.576, "c": 5.41, "beta": 92.22}, "sites": [["Sr", "1a", 0, 0, 0], ["Ca", "2l", 0.5, 0.2643, 0.5], ["Co", "1b", 0, 0.5, 0], ["F", "2m", 0.4934, 0, 0.7338], ["F", "2n", 0.4688, 0.5, 0.2313], ["F", "4o", 0.0163, 0.2749, 0.7527]], "relaxed_in": "r²SCAN+U (U = 2.3 eV on Co)", "starting_structure": "a calculated one from the Alexandria database"}, "ground_state": {"method": "r²SCAN+U", "program": "dft", "energy_above_hull_meV_per_atom": 53, "magnetic_order": "antiferromagnetic"}, "notes_on_the_results": {"notes": ["The Born charges, as means over directions and each element's atoms, are 2.43 for Sr, 2.37 for Ca, 2.30 for Co and −1.18 for F."]}, "run_times": {"this_property": ["r²SCAN+U finite-difference Γ-point phonons with their ground state (24 atoms, 36 k-points, spin-polarised): 15 min on 16 vCPUs (Intel Xeon).", "r²SCAN+U single point with Berry-phase polarisation, 22 runs (24 atoms, 4×4×4 k-mesh, spin-polarised): 13 to 86 s each on 16 vCPUs, summing to 15 min.", "HSE06 single point (24 atoms, 12 k-points, spin-polarised): 1.8 min on 16 vCPUs (AMD EPYC).", "HSE06 DFPT permittivity and Born charges with their ground state (24 atoms, 12 k-points, further k-points of its own for the field's response, spin-polarised): 4.7 min on 32 vCPUs (Intel Xeon).", "Together these used 11 vCPU-hours."]}}